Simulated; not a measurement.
{"reaction": "GeH3(NMe2) → GeH3 + NMe2", "what": "Loss of NMe2 from (dimethylamino)germane as a radical, in the gas", "ligands": {"NMe2": "dimethylamido"}, "about": "Each species is calculated as one uncharged molecule in vacuum, in its lowest form found, whatever its form in a real solid, liquid or vapour. Molecules are chosen to fill series, and some have never been made.", "series": ["Loss of NMe2 from MH3(NMe2) as a radical, in the gas", "Loss of X from GeH3X as a radical, in the gas", "Loss of NMe2 from Ge(NMe2)Z3 as a radical, in the gas", "Loss of NMe2 from Ge(NMe2)ₙH₄₋ₙ as a radical, in the gas"], "method": {"program": "The DFT code, in Gaussian basis sets, with all electrons and scalar relativity (X2C).", "structures": "Shapes, conformers and spins were searched with the learned potential OrbMol-v2. The lowest few of each spin were then relaxed in PBE0-D3(BJ), which also gave the harmonic vibrations. That used x2c-TZVPPall on C and H, and the energies' basis on other atoms.", "energies": "Single points on those structures, each with a search for lower electronic states, in x2c-TZVPPall (quadruple zeta from K on) with added diffuse functions, and with no counterpoise correction. Open shells are unrestricted, and so is a singlet where that lowers it. Each species has the spin that is lowest in ωB97M-V, which is the main method. ωB97M(2) is a double hybrid.", "CCSD(T)": "On restricted Hartree–Fock orbitals, in x2c-TZVPPall, plus MP2's change on going to x2c-QZVPPall with added diffuse functions. Hf to Hg instead have cc-pwCVTZ-PP and cc-pwCVQZ-PP, with core potentials. The valence is correlated, with any shells just under it, and the rest is frozen. It isn't extrapolated to a complete basis.", "thermal_terms": "An ideal gas at 1 bar, of rigid rotors with PBE0-D3(BJ)'s unscaled harmonic vibrations. The entropy of modes under about 100 cm⁻¹ is damped by Grimme's formula. Only one conformer counts, so entropies and free energies of floppy molecules are rough. All the methods share these terms, and the spin–orbit shift.", "charges_and_bond_orders": "Intrinsic charges and spin populations come from the DFT code's own form of intrinsic atomic orbitals, and bond orders are Wiberg–Mayer indices in similar orbitals.", "spin_orbit_coupling": "Only degenerate radicals' first-order lowering is counted, from their PBE0 orbitals, or for a free atom from the DFT code's built-in PBE atom."}, "check_against_measurements": "This reaction counts as unchecked, as the check had too few cases like it. On 36 measured main-group bond enthalpies (nearly all to H, halogens or alkyls, and none of them to Ga or In), ωB97M-V is off by a mean of 10 kJ/mol (3.1%), and passes the marks that were set beforehand.", "check_of_the_search": "Of 139 random reactions that were searched again, with 2.5 times the effort and other random starts, 0 of 263 species and 2 of 32 saddles came out over 4 kJ/mol lower. The largest fall in a barrier was 41 kJ/mol (13%). The reaction enthalpies moved by a mean of 0.1 kJ/mol (0.04%). That leaves out 1 whose repeat hadn't ended.", "products_less_reactants": {"enthalpy_at_298_K_kJ_per_mol": {"ωB97M-V": 292.6, "PBE0-D3(BJ)": 282.4, "r²SCAN-D4": 267.8, "ωB97M(2)": 304.7, "CCSD(T)": 302.7}, "agreement": "The 5 values agree on its sign. They span 37 kJ/mol, or 13% of ωB97M-V's.", "its_parts_kJ_per_mol": {"ωB97M-V electronic energy": 308.0, "spin–orbit shift": 0.0, "PBE0-D3(BJ) zero-point energy": -20.7, "heating to 298 K": 5.3}, "PBE0-D3(BJ)_entropy_at_298_K_J_per_mol_K": 173, "ωB97M-V_Gibbs_energy_at_1_bar_kJ_per_mol": {"298 K": 241, "500 K": 206, "700 K": 173}, "D3(BJ)_dispersion's_part_of_PBE0's_value_kJ_per_mol": 9.1}, "the_broken_bond_in_PBE0-D3(BJ)": {"ligand": "NMe2", "distances_Å": {"Ge–N": 1.836}, "bond_order": 0.88, "relaxed_force_constant_N_per_m": 323, "ligand's_intrinsic_charge_e": -0.32, "ligand's_Bader_charge_e": -0.53, "electronic_energy_to_part_the_unrelaxed_fragments_kJ_per_mol": 300, "their_relaxation_afterwards_kJ_per_mol": {"the rest": 0, "the ligand": -2}}, "ceilings_on_the_rate": {"method": "A rough ceiling, as no path was searched: the equilibrium constant, times the rate at which the two products would rejoin if every collision of hard spheres 5 Å across did so, and at most kT/h. A barrier to rejoining, a change of spin or the need to line up makes the real rate lower, perhaps by powers of ten. It's the forward rate alone, in the high-pressure limit, so a small molecule at a reactor's pressure can be far slower, and a surface far faster. The rates aren't checked against measurements, and an error of 10 kJ/mol changes one 8-fold at 300 °C. The methods share their entropies, whose error can be tenfold too, and isn't in the spread.", "200 °C": {"log10_of_the_rate_per_s": {"ωB97M-V": -13.4, "PBE0-D3(BJ)": -12.3, "r²SCAN-D4": -10.7, "ωB97M(2)": -14.8, "CCSD(T)": -14.6}, "spread_across_methods_in_powers_of_ten": 4.1, "in_ωB97M-V": {"set_by": "the products' parting", "ΔH_kJ_per_mol": 292, "log10_of_the_prefactor_of_exp(−ΔH/RT)_per_s": 18.8}}, "300 °C": {"log10_of_the_rate_per_s": {"ωB97M-V": -7.9, "PBE0-D3(BJ)": -7.0, "r²SCAN-D4": -5.6, "ωB97M(2)": -9.0, "CCSD(T)": -8.8}, "spread_across_methods_in_powers_of_ten": 3.4, "in_ωB97M-V": {"set_by": "the products' parting", "ΔH_kJ_per_mol": 292, "log10_of_the_prefactor_of_exp(−ΔH/RT)_per_s": 18.7}}, "400 °C": {"log10_of_the_rate_per_s": {"ωB97M-V": -4.0, "PBE0-D3(BJ)": -3.2, "r²SCAN-D4": -2.1, "ωB97M(2)": -4.9, "CCSD(T)": -4.8}, "spread_across_methods_in_powers_of_ten": 2.9, "in_ωB97M-V": {"set_by": "the products' parting", "ΔH_kJ_per_mol": 291, "log10_of_the_prefactor_of_exp(−ΔH/RT)_per_s": 18.6}}}, "species": [{"species": "GeH3(NMe2)", "name": "(dimethylamino)germane", "formula": "C2H9GeN", "spin": "singlet", "starts_relaxed": {"by the learned potential": 16, "by DFT, until clearly higher": 1}, "in_PBE0-D3(BJ)": {"bonds_to_the_centre": [{"ligand": "H", "count": 2, "distances_Å": {"Ge–H": 1.527}, "bond_order": 0.96, "relaxed_force_constant_N_per_m": 270, "ligand's_intrinsic_charge_e": -0.09}, {"ligand": "H", "count": 1, "distances_Å": {"Ge–H": 1.542}, "bond_order": 0.91, "relaxed_force_constant_N_per_m": 250, "ligand's_intrinsic_charge_e": -0.13}, {"ligand": "NMe2", "count": 1, "distances_Å": {"Ge–N": 1.836}, "bond_order": 0.88, "relaxed_force_constant_N_per_m": 323, "ligand's_intrinsic_charge_e": -0.32}], "angles_degrees": {"H–Ge–H": [109, 112], "H–Ge–N": [107, 112]}, "centre's_charge_e": {"intrinsic": 0.62, "Bader": 1.59}, "dipole_moment_D": 0.47, "highest_filled_level_eV": -6.27, "orbital_gap_eV": 6.01, "zero_point_energy_kJ_per_mol": 276.1, "entropy_at_298_K_J_per_mol_K": 336, "strongest_harmonic_infrared_bands_[cm⁻¹,km/mol]": [[620, 89], [842, 174], [2075, 158], [2163, 124], [2950, 188]], "atoms_Å": "Ge 0.000 0.000 0.000; H 1.148 0.108 1.001; H -0.156 1.274 -0.827; H 0.255 -1.192 -0.945; C -2.774 -0.161 0.218; N -1.544 -0.204 0.973; C -1.537 -1.268 1.949; H -3.621 -0.009 0.897; H -2.973 -1.084 -0.352; H -2.762 0.674 -0.485; H -0.610 -1.252 2.525; H -1.645 -2.272 1.506; H -2.366 -1.132 2.653"}}, {"species": "GeH3", "name": "germanium trihydride", "formula": "H3Ge", "spin": "doublet", "⟨S²⟩_in_ωB97M-V": 0.751, "starts_relaxed": {"by the learned potential": 16, "by DFT, until clearly higher": 3}, "in_PBE0-D3(BJ)": {"bonds_to_the_centre": [{"ligand": "H", "count": 3, "distances_Å": {"Ge–H": 1.531}, "bond_order": 0.98, "relaxed_force_constant_N_per_m": 261, "ligand's_intrinsic_charge_e": -0.07}], "angles_degrees": {"H–Ge–H": [111]}, "centre's_charge_e": {"intrinsic": 0.21, "Bader": 0.98}, "centre's_intrinsic_spin_population": 0.97, "dipole_moment_D": 0.02, "highest_filled_level_eV": -6.28, "orbital_gap_eV": 3.5, "zero_point_energy_kJ_per_mol": 52.6, "entropy_at_298_K_J_per_mol_K": 230, "strongest_harmonic_infrared_bands_[cm⁻¹,km/mol]": [[697, 41], [858, 100], [2096, 14], [2142, 283]], "atoms_Å": "Ge 0.000 0.000 0.000; H -1.111 -0.764 -0.724; H 1.319 -0.076 -0.774; H -0.406 1.453 0.260"}}, {"species": "NMe2", "name": "dimethylaminyl radical", "formula": "C2H6N", "smiles": "C[N]C", "spin": "doublet", "⟨S²⟩_in_ωB97M-V": 0.754}], "run_times": ["search over shapes, conformers and spins, with the learned potential OrbMol-v2, 3 runs (4 to 13 atoms): 11 to 36 s each on 4 vCPUs (AMD EPYC, Intel Xeon).", "PBE0-D3(BJ) relaxations and vibrations, in the DFT code, 3 runs (4 to 13 atoms): 16 to 123 s each on 4 vCPUs (AMD EPYC).", "single points in four functionals, with PBE0's charges and bond orders, in the DFT code, 3 runs (4 to 13 atoms): 13 to 97 s each on 4 vCPUs (AMD EPYC).", "CCSD(T) in a triple-zeta basis, and MP2 in a quadruple-zeta one, in the DFT code (13 atoms): 43 s on 16 vCPUs (AMD EPYC).", "CCSD(T) in a triple-zeta basis, and MP2 in a quadruple-zeta one, in the DFT code (4 atoms): 5 s on 4 vCPUs (AMD EPYC).", "CCSD(T) in a triple-zeta basis, and MP2 in a quadruple-zeta one, in the DFT code (9 atoms): 28 s on 8 vCPUs (AMD EPYC).", "PBE0-D3(BJ) single points of the two unrelaxed fragments, in the DFT code (4 atoms): 12 s on 4 vCPUs (AMD EPYC)."]}